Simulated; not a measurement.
{"subject": "Diffusion of one Mg adatom at a B step (with a triangular microfacet) of Ir(111)", "series": ["Adatoms at a B step (with a triangular microfacet) of Ir(111), in which the adatom changes", "Mg adatoms at a B step (with a triangular microfacet) of metals' close-packed faces, in which the substrate's metal changes"], "substrate": "The cell has Ir₉₆ and one adatom, in 10.84 × 12.72 Å at 90°, and is 24.9 Å high. It was cut from the fcc crystal (a = 3.834 Å in r²SCAN+rVV10), with close-packed rows along x, and its lowest 48 atoms are held. The slab is the vicinal (3 3 2) face, whose straight steps have no kinks and lie only five or six rows apart. The clean slab was relaxed in each semilocal method, also from one random shake, which found nothing lower by over 0.02 eV. No other reconstruction was tried, whatever the real face does.", "method": {"r²SCAN+rVV10": "Plane-wave PAW in the DFT code, with a cutoff of 570 eV (the middle of a smooth one), 3 × 3 k-points centred on Γ, Gaussian smearing of 0.15 eV extrapolated to zero, and a dipole correction. Sites and saddles were run without spin, unless a test of each found a lower magnetic state. Each site and saddle is converged to 0.03 eV/Å on DFT's own forces, and each saddle's DFT curvature along its path is negative or nearly zero, unless a doubt says otherwise. Forces had an SCF tolerance of 1e-6 eV an atom, which is looser than the default. Each energy had the default, and the program's search for lower electronic states.", "PBEsol": "Converged in the same way at its own lattice constant (-0.1%), with a cutoff of 420 eV. Its points began at r²SCAN+rVV10's, and it had no search of its own for other sites or paths.", "RPBE": "Converged in the same way at its own lattice constant (+1.4%), with a cutoff of 420 eV. Its points began at r²SCAN+rVV10's, and it had no search of its own for other sites or paths.", "search": "The learned potential PET-MAD-S v1.6.0 and then PET-OMAD-S v1.0.0, corrected to this case's 31 r²SCAN+rVV10 points, proposed the structures. From 19 unlike places it found 7 sites and traced 5 paths between sites, and 3 exchanges with one surface atom, of which DFT followed the lowest if it came within about 0.6 eV of the hops. Every energy here is DFT's, but which sites a saddle joins, and the stability of each point in other directions, rest on that corrected potential. An exchange that DFT didn't follow can still end far below the adatom's lowest site.", "left_out": "The energies have no zero-point or thermal part, and no spin–orbit coupling. The cell is neutral, and the surface has no defects but those named."}, "known_errors": ["Against 5 measured barriers along steps, r²SCAN+rVV10's median error is 35% (0.27 eV), and against 10 measured Ehrlich–Schwoebel barriers it is 0.15 eV (120% of their mean size), with 0.68 eV the worst. PBEsol's are 39% and 136%, and RPBE's 30% and 98%. Always guessing the median measured value would err by 18% and 0.05 eV (44%), so both miss our marks. It was noticed afterwards that one measured descent probably counts from a trap at the step's brink. Counted so, r²SCAN+rVV10's median error falls to 0.10 eV (85%), which still misses. Real steps have kinks, at which descent can be easier. On flat faces, mostly of metals, r²SCAN+rVV10's barriers have a median error of 26% against 87 measurements, which misses our mark of 20%.", "Against 26 measured adsorption energies of metal atoms, nearly all on metals, r²SCAN+rVV10's median error is 26% (0.53 eV; always guessing the measured median gives 15%), and it binds too strongly in 21. That misses our mark of 10%.", "A harder search from other starts, begun on another potential, was made for 7 random cases of this sort (1 slower one had not ended, and may do worse). It changed none of 27 barriers by over 0.03 eV, and 1 more had a value in only one of the searches. Rearranged structures are only met by chance, and it met one over 0.1 eV below the usual search's lowest in none of those cases.", "In 4 random cases at steps, one more layer with a finer k-mesh and more vacuum changed barriers by a mean of 0.02 eV (4% of their mean size) and at most 0.05 eV, and adsorption energies by a mean of 0.01 eV (1% or less of their mean size) and at most 0.01 eV. It changed one case's Ehrlich–Schwoebel barriers by more, from +0.09 to -0.06 eV by a hop, and from -0.07 to -0.16 by exchange. Wider terraces weren't tried. "], "meanings": "An adsorption energy is from the clean slab and the free atom, and is negative where the atom binds. The terrace's hop runs along the step, between the first and second rows behind the edge's own. A barrier for descending counts from the lowest site at the brink, or from the terrace's if the brink has none. An Ehrlich–Schwoebel barrier is the descent's saddle less that of the terrace's hop. In an exchange the adatom takes the place of an atom of the edge, and pushes it out to the step's foot. Exchange on the terrace and along the foot isn't covered, though on some (100) faces it is the terrace's easier move.", "doubts": ["Some of these results are doubtful; see the notes after them."], "energies_eV": {"barrier for hopping on the terrace": {"r²SCAN+rVV10": 0.14, "PBEsol": 0.126, "RPBE": 0.12}, "barrier for hopping along the step's foot": {"r²SCAN+rVV10": 0.273, "PBEsol": 0.286, "RPBE": 0.257}, "barrier for descending by a hop": {"r²SCAN+rVV10": 0.417, "PBEsol": 0.392, "RPBE": 0.355}, "Ehrlich–Schwoebel barrier, by a hop": {"r²SCAN+rVV10": 0.352, "PBEsol": 0.315, "RPBE": 0.28}, "energy at the step's foot, from the terrace": {"r²SCAN+rVV10": -0.692, "PBEsol": -0.711, "RPBE": -0.612}, "adsorption energy at the step's foot": {"r²SCAN+rVV10": -3.738, "PBEsol": -3.573, "RPBE": -2.866}}, "agreement_between_methods": ["The barrier for hopping along the step's foot spans 0.029 eV among these 3 methods, or 11% of their mean size.", "The adsorption energy at the step's foot spans 0.872 eV among these 3 methods, or 26% of their mean size.", "They agree on the sign of each energy that more than one of them gives."], "rates_per_second": {"about": "At 25, 100, 250 and 400 °C, for crossing one copy of that saddle from the site that its barrier counts from, by transition-state theory with no tunnelling or recrossing. Every method takes r²SCAN+rVV10's prefactors, which treat the adatom alone, on a held slab, as a quantum harmonic oscillator. The prefactors haven't been checked against measurements, and an error of 0.1 eV in a barrier changes a rate 49-fold at 25 °C and 5.6-fold at 400 °C.", "hopping on the terrace": {"prefactor": "3.0e12, 3.0e12, 3.0e12, 3.0e12 (from vibrations of 3.9, 4.2 and 9.4 THz at the site, and 5.4 and 9.5 THz across the saddle)", "note": "The barrier is under 3 kT from 250 °C in PBEsol and RPBE, and from 400 °C in r²SCAN+rVV10. The motion is then no longer by separate hops, and the rate is only a scale.", "r²SCAN+rVV10": "1.3e10, 3.9e10, 1.4e11, 2.7e11", "PBEsol": "2.3e10, 6.0e10, 1.9e11, 3.5e11", "RPBE": "2.8e10, 7.3e10, 2.1e11, 3.8e11", "fastest_over_slowest": "2.2, 1.9, 1.6, 1.4"}, "hopping along the step's foot": {"prefactor": "2.4e12, 2.4e12, 2.5e12, 2.5e12 (from vibrations of 3.3, 6.0 and 8.1 THz at the site, and 7.6 and 8.6 THz across the saddle)", "r²SCAN+rVV10": "5.9e7, 5.0e8, 5.8e9, 2.2e10", "PBEsol": "3.6e7, 3.3e8, 4.3e9, 1.8e10", "RPBE": "1.1e8, 8.3e8, 8.2e9, 2.9e10", "fastest_over_slowest": "3.1, 2.5, 1.9, 1.6"}, "descending by a hop": {"prefactor": "3.5e12, 3.4e12, 3.4e12, 3.4e12 (from vibrations of 3.6, 4.1 and 9.3 THz at the site, and 4.8 and 8.5 THz across the saddle)", "r²SCAN+rVV10": "3.1e5, 8.0e6, 3.3e8, 2.6e9", "PBEsol": "8.2e5, 1.7e7, 5.7e8, 3.9e9", "RPBE": "3.4e6, 5.5e7, 1.3e9, 7.5e9", "fastest_over_slowest": "11, 6.9, 4, 2.9"}}, "sites_and_saddles_in_r²SCAN+rVV10": {"terrace site": {"nearest_neighbours_A": "2 Ir at 2.60, 1 Ir at 2.61", "distance_beyond_the_edge's_row_A": -3.81, "height_over_the_edge's_row_A": 2.12, "most_displaced_atom_of_the_slab": "Ir, by 0.07 Å", "adatom's_Bader_charge_e": 1.41, "adatom's_Hirshfeld_moment_muB": 0.0, "change_in_the_work_function_eV": -0.88, "atoms_around_the_adatom_A": "Mg 0.00 0.00 0.00; Ir -1.41 -0.41 -2.15; Ir 1.41 -0.41 -2.15; Ir 0.00 1.95 -1.74; Ir 0.00 -2.71 -2.57; Ir -2.72 1.91 -1.78; Ir 2.72 1.91 -1.78"}, "saddle on the terrace": {"energy_over_the_terrace_site_eV": 0.14, "nearest_neighbours_A": "2 Ir at 2.53", "distance_beyond_the_edge's_row_A": -3.36, "height_over_the_edge's_row_A": 2.16, "most_displaced_atom_of_the_slab": "Ir, by 0.07 Å", "adatom's_Bader_charge_e": 1.39, "adatom's_Hirshfeld_moment_muB": 0.0, "change_in_the_work_function_eV": -0.92, "adatom's_rough_share_of_the_motion_along_the_path": 0.98, "atoms_around_the_adatom_A": "Mg 0.00 0.00 0.00; Ir -0.63 -0.87 -2.29; Ir 0.79 1.52 -1.87; Ir -1.95 1.46 -1.87; Ir 2.12 -0.83 -2.26; Ir -0.60 3.70 -1.53; Ir -3.32 -0.82 -2.29"}, "site at the brink": {"energy_over_the_terrace_site_eV": 0.075, "nearest_neighbours_A": "2 Ir at 2.60, 1 Ir at 2.63", "distance_beyond_the_edge's_row_A": -1.52, "height_over_the_edge's_row_A": 2.11, "most_displaced_atom_of_the_slab": "Ir, by 0.06 Å", "adatom's_Bader_charge_e": 1.39, "adatom's_Hirshfeld_moment_muB": 0.0, "change_in_the_work_function_eV": -0.92, "atoms_around_the_adatom_A": "Mg 0.00 0.00 0.00; Ir -1.41 -0.38 -2.15; Ir 1.41 -0.38 -2.15; Ir 0.00 1.92 -1.80; Ir 0.00 -2.64 -2.56; Ir 2.72 1.88 -1.80; Ir -2.72 1.88 -1.80"}, "saddle of the descent by a hop": {"energy_over_the_terrace_site_eV": 0.492, "nearest_neighbours_A": "2 Ir at 2.56", "distance_beyond_the_edge's_row_A": 1.2, "height_over_the_edge's_row_A": 1.82, "most_displaced_atom_of_the_slab": "Ir, by 0.07 Å", "adatom's_Bader_charge_e": 1.2, "adatom's_Hirshfeld_moment_muB": 0.0, "change_in_the_work_function_eV": -0.82, "adatom's_rough_share_of_the_motion_along_the_path": 0.99, "atoms_around_the_adatom_A": "Mg 0.00 0.00 0.00; Ir -1.41 -0.85 -1.96; Ir 1.41 -0.85 -1.96; Ir 0.00 0.44 -3.83; Ir 0.00 -3.07 -2.35; Ir -4.07 -0.86 -2.00; Ir 4.07 -0.86 -2.00"}, "site at the step's foot": {"energy_over_the_terrace_site_eV": -0.692, "nearest_neighbours_A": "1 Ir at 2.68, 2 Ir at 2.75, 2 Ir at 2.80", "distance_beyond_the_edge's_row_A": 2.46, "height_over_the_edge's_row_A": 0.1, "most_displaced_atom_of_the_slab": "Ir, by 0.08 Å", "adatom's_Bader_charge_e": 1.5, "adatom's_Hirshfeld_moment_muB": 0.0, "change_in_the_work_function_eV": -0.34, "atoms_around_the_adatom_A": "Mg 0.00 0.00 0.00; Ir 0.00 -1.12 -2.43; Ir 1.37 1.22 -2.05; Ir -1.37 1.22 -2.05; Ir 1.36 -2.40 -0.50; Ir -1.36 -2.40 -0.50; Ir 2.72 -1.08 -2.36; Ir -2.72 -1.08 -2.36; Ir 0.00 3.50 -1.66"}, "saddle along the step's foot": {"energy_over_the_terrace_site_eV": -0.419, "nearest_neighbours_A": "1 Ir at 2.52, 1 Ir at 2.54, 2 Ir at 3.00", "distance_beyond_the_edge's_row_A": 2.47, "height_over_the_edge's_row_A": 0.19, "most_displaced_atom_of_the_slab": "Ir, by 0.08 Å", "adatom's_Bader_charge_e": 1.47, "adatom's_Hirshfeld_moment_muB": 0.0, "change_in_the_work_function_eV": -0.41, "adatom's_rough_share_of_the_motion_along_the_path": 0.99, "atoms_around_the_adatom_A": "Mg 0.00 0.00 0.00; Ir 0.00 1.27 -2.18; Ir 0.00 -2.47 -0.57; Ir -1.36 -1.08 -2.45; Ir 1.36 -1.08 -2.45; Ir -2.71 -2.41 -0.60; Ir 2.71 -2.41 -0.60; Ir -2.72 1.22 -2.17; Ir 2.72 1.22 -2.17; Ir -1.36 3.51 -1.77; Ir 1.37 3.51 -1.77"}}, "clean_surface": {"work_function_eV": {"r²SCAN+rVV10": 5.41, "PBEsol": 5.41, "RPBE": 5.15}}, "free_atom": {"moment_muB": {"r²SCAN+rVV10": 0.0, "PBEsol": 0.0, "RPBE": 0.0}}, "notes_on_the_results": {"doubts": ["For the terrace site, saddle on the terrace, site at the brink, saddle along the step's foot and clean slab, the program warned in r²SCAN+rVV10 that it couldn't rule out a lower magnetic state."]}, "run_times": ["r²SCAN+rVV10 relaxation of a bulk metal in the DFT code (1 atoms): 12 s on 8 vCPUs (AMD EPYC).", "r²SCAN+rVV10 relaxation of a clean slab (96 atoms): 2,454 s on 16 vCPUs (AMD EPYC).", "search for sites and paths on the learned potential PET-MAD-S v1.6.0 (97 atoms): 430 s on 8 vCPUs (AMD EPYC).", "r²SCAN+rVV10 single points that steer the search in the DFT code, 4 runs (97 atoms): 11 to 27 s each on one H100.", "search for sites and paths on the learned potential PET-OMAD-S v1.0.0, corrected to the DFT points so far, 2 runs (97 atoms): 223 to 227 s each on 8 vCPUs (Intel Xeon).", "r²SCAN+rVV10 points that settle a minimum, and its search for lower states, in the DFT code, 3 runs (97 atoms): 109 to 121 s each on one H100.", "r²SCAN+rVV10 points that settle a saddle, and its search for lower states, in the DFT code, 3 runs (97 atoms): 119 to 147 s each on one H100.", "r²SCAN+rVV10 single point of a clean slab, with the search for lower states, in the DFT code (96 atoms): 2,422 s on 16 vCPUs (AMD EPYC).", "r²SCAN+rVV10 states of a free atom in the DFT code (1 atoms): 65 s on 8 vCPUs (AMD EPYC).", "r²SCAN+rVV10 single points for the adatom's vibrations in the DFT code, 6 runs (97 atoms): 31 to 39 s each on one H100.", "PBEsol relaxation of a bulk metal in the DFT code (1 atoms): 8 s on 8 vCPUs (AMD EPYC).", "PBEsol relaxation of a clean slab, 2 runs (96 atoms): 67 to 348 s each on 16 vCPUs (AMD EPYC).", "PBEsol single point of a clean slab, with the search for lower states, in the DFT code (96 atoms): 370 s on 16 vCPUs (AMD EPYC).", "PBEsol states of a free atom in the DFT code (1 atoms): 6 s on 8 vCPUs (AMD EPYC).", "PBEsol points that settle a minimum, and its search for lower states, in the DFT code, 3 runs (97 atoms): 28 to 29 s each on one H100.", "PBEsol points that settle a saddle, and its search for lower states, in the DFT code, 3 runs (97 atoms): 32 to 33 s each on one H100.", "RPBE relaxation of a bulk metal in the DFT code (1 atoms): 9 s on 8 vCPUs (AMD EPYC).", "RPBE relaxation of a clean slab, 2 runs (96 atoms): 52 to 372 s each on 16 vCPUs (AMD EPYC).", "RPBE single point of a clean slab, with the search for lower states, in the DFT code (96 atoms): 360 s on 16 vCPUs (AMD EPYC).", "RPBE states of a free atom in the DFT code (1 atoms): 7 s on 8 vCPUs (AMD EPYC).", "RPBE points that settle a minimum, and its search for lower states, in the DFT code, 3 runs (97 atoms): 29 to 37 s each on one H100.", "RPBE points that settle a saddle, and its search for lower states, in the DFT code, 3 runs (97 atoms): 32 to 52 s each on one H100."]}